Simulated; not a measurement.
{"material": "amorphous Nb₅₀Zr₅₀ oxide", "nominal_atomic_percent": {"Nb": 15.38, "O": 69.23, "Zr": 15.38}, "how_its_cells_were_made": "The learned potential PET-MAD-S 1.6 cooled 6 melts of about 104 atoms (starting temperature 3700 to 4300 K) at 81 to 94 K/ps, with its pressure corrected to DFT's, to 45% of their starting temperature, and then to 300 K in a few ps. VASP, in r²SCAN+rVV10 without spin, then relaxed each glass's atoms and volume at 0 K. Springs kept the hot anions from pairing. So fast a quench leaves more disorder than a real glass has, and the composition may really crystallise or unmix.", "cells": 6, "density": {"method": "The volume that VASP's r²SCAN+rVV10 gave after the learned potential's quench.", "known_error": "It was 4% from the measured density (root mean square) in 45 oxide glasses and dense films.", "g_per_cm3": 4.97}, "thermal_conductivity": {"method": "Calculated by the harmonic theory of Allen and Feldman, in r²SCAN+rVV10 without spin, by our plane-wave PAW DFT code. That relaxed each cell's atoms again at its volume, to 0.003 eV/Å, and found its force constants by perturbation theory, at 500 eV and Γ. They were interpolated to 4×4×4 wavevectors, with the long-ranged forces of the Born charges. A mode's diffusivity sums its couplings to the others by the heat flux, and we gave that sum's delta function a Gaussian's standard deviation of 1.1 meV, which is four spacings of the lower half of the modes. The modes have Bose–Einstein statistics, and the structure is frozen at every temperature. Anharmonicity, the long free paths of sound waves, any electrons' heat and a film's interfaces are left out.", "known_error": "It usually reads low, and it failed its check on films. For about 55 bulk oxide glasses at room temperature, it gave a median 0.8 of the measured value, and 0.65 to 1.1 for eight in ten. About a quarter of those were measured as diffusivities, which we multiplied by our own heat capacities. For 19 oxide and nitride films the median was 0.8 too, but that range was 0.5 to 1.6, and it predicted the changes between one laboratory's films no better than assuming none. In–Zn and In–Ga–Zn oxides read 0.45 to 0.75, and no oxide of Hf or Zr could be checked. Other temperatures are nearly unchecked, and the cold values can be much lower still, as Si₃N₄'s was at 100 K.", "numerical_tests": "In tests on three to fourteen oxide cells each, other k-points, a higher cutoff or HSE06 moved the value at 300 K by under 2%. Twice the atoms moved Al₂O₃'s by 2%, and SiO₂'s by −1 ± 8%. VASP's force constants, with our own sum, agreed within 3% in two cells.", "at_300_k_w_per_m_k": 0.886, "its_standard_error_over_the_cells": 0.01, "by_cell_at_300_k_w_per_m_k": {"1": 0.878, "2": 0.853, "3": 0.888, "4": 0.933, "5": 0.898, "6": 0.866}, "thermal_diffusivity_at_300_k_mm2_per_s": 0.378, "by_temperature_w_per_m_k": {"100 K": 0.432, "150 K": 0.606, "200 K": 0.731, "250 K": 0.821, "300 K": 0.886, "400 K": 0.968, "500 K": 1.01, "600 K": 1.04}}, "minimum_thermal_conductivity": {"method": "Cahill and Pohl's formula, for comparison, with the speeds of sound from Voigt's averages of VASP's r²SCAN+rVV10 elastic constants. For those a learned potential proposed how the ions follow a strain.", "known_error": "For about 75 oxides and nitrides, the value at 300 K was a median 1.0 times the measured one, and 0.7 to 1.6 for eight in ten. Such cells' Young's moduli average about a fifth under the measured ones, so the speeds are probably a tenth low.", "longitudinal_and_transverse_speeds_km_per_s": [5.38, 2.8], "at_300_k_w_per_m_k": 0.97, "at_high_temperature_w_per_m_k": 1.1}, "thermodynamics": {"method": "Our harmonic sums over the same r²SCAN+rVV10 modes of our DFT code, at constant volume.", "known_error": "They weren't checked against measurements. They leave out anharmonicity, expansion, the glass transition and the configurational entropy.", "heat_capacity_j_per_g_k": {"100 K": 0.186, "150 K": 0.289, "200 K": 0.369, "250 K": 0.428, "300 K": 0.472, "400 K": 0.528, "500 K": 0.561, "600 K": 0.581}, "vibrational_entropy_at_300_k_j_per_k_and_mole_of_atoms": 18.9, "zero_point_energy_mev_per_atom": 70.7}, "vibrations": {"method": "Our sums over the same harmonic r²SCAN+rVV10 modes and Allen–Feldman diffusivities of our DFT code, with the cells pooled. A participation ratio is 1 where all atoms share a mode's energy equally.", "known_error": "They weren't checked against measurements. In four cells of various glasses, VASP's wavenumbers agreed within about 5 cm⁻¹ (root mean square). So small a cell describes the lowest band poorly, and overstates a localised mode's participation ratio.", "columns": ["per cent of the modes", "their mean diffusivity in mm²/s", "per cent of the conductivity at 300 K", "their mean participation ratio at Γ", "per cent of the infrared intensity at Γ, by the Born charges of every cell"], "by_wavenumber_per_cm": {"0 to 50": [1.3, 1.066, 4.9, 0.29, 0.1], "50 to 100": [5.9, 0.609, 12.6, 0.31, 0.8], "100 to 150": [8.5, 0.482, 14.1, 0.35, 1.7], "150 to 200": [9.1, 0.417, 12.7, 0.4, 3.9], "200 to 250": [9.1, 0.386, 11.4, 0.43, 6.5], "250 to 300": [8.9, 0.346, 9.5, 0.44, 7.9], "300 to 350": [7.9, 0.314, 7.2, 0.43, 10.0], "350 to 400": [7.6, 0.287, 6.0, 0.41, 9.8], "400 to 450": [7.3, 0.275, 5.1, 0.35, 10.7], "450 to 500": [6.1, 0.262, 3.8, 0.32, 9.3], "500 to 550": [5.6, 0.256, 3.1, 0.27, 9.6], "550 to 600": [4.9, 0.276, 2.6, 0.26, 8.2], "600 to 650": [4.4, 0.291, 2.3, 0.27, 7.4], "650 to 700": [3.3, 0.293, 1.5, 0.27, 5.2], "700 to 750": [2.2, 0.342, 1.0, 0.27, 2.6], "750 to 800": [2.5, 0.336, 1.1, 0.26, 2.1], "800 to 850": [2.2, 0.263, 0.7, 0.21, 1.6], "850 to 900": [2.1, 0.17, 0.3, 0.12, 1.8], "900 to 950": [1.0, 0.16, 0.1, 0.07, 1.0], "950 to 1000": [0.1, 0.031, 0.0, 0.05, 0.1]}}, "dielectric_response": {"method": "Perturbation theory in r²SCAN+rVV10 by our DFT code, on a shifted 2×2×2 mesh, with the ions' part from the harmonic modes at Γ. One soft mode can dominate that part in a cell, so these are medians over every cell.", "known_error": "These weren't themselves checked against measurements. In 356 oxide cells both constants were a median 2% above those of a method in VASP, whose static constant erred by about 25% against measured oxides. That one was 1.6 to 1.8 times too high for five of nine films with much La or Zr, and only 0.4 to 0.6 of the four highest measured constants, those of Nb₂O₅, SrTa₂O₆, LaLuO₃ and a bismuth borate.", "electronic_dielectric_constant": 4.7, "static_dielectric_constant": 22.9, "mean_born_charges_e": {"Nb": 5.91, "O": -2.52, "Zr": 5.42}}, "run_times": ["r²SCAN+rVV10 relaxation, perturbation theory with a field and Allen–Feldman sums in our DFT code, 6 runs (104 atoms): 561 to 770 s each on 16 vCPUs (AMD EPYC)."]}